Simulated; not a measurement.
{"formula": "CdF2", "space_group": "Fm-3m", "property": "the electronic and static permittivities, Born charges and optical vibrations at Γ", "method": {"name": "the dielectric response, starting from the crystal as relaxed in r²SCAN+D4", "program": "our DFT code", "run_in": "r²SCAN+D4", "as_run": ["Our DFT code calculated the response to a field by perturbation theory in r²SCAN, and the vibrations at Γ from displacements in r²SCAN+D4, for the relaxed crystal."], "by_quantity": ["birefringence: r²SCAN, of the electrons alone, at long wavelengths; in size", "electronic permittivity: r²SCAN", "refractive index: r²SCAN, of the electrons alone, at long wavelengths"], "in_general": "Perturbation theory gives the electronic permittivity and, except in most magnets, the Born charges. Where it can't take the ground state's functional, another stands in. Harmonic vibrations give the ions' part. Against measurements, r²SCAN's electronic permittivity was typically 5% off (HSE06's 2%), at worst 31% high or 66% low, and the top frequency 3%. Across 120 crystals, r²SCAN's static permittivity was typically 4% off below 20, and 21% above. Our DFT code gives the electrons' response and force constants. A repeat uses VASP. Our own scripts take slopes where runs give only forces or Berry phases, impose symmetry and sum rules, find the modes, and apply Gonze and Lee's formulas."}, "notes": ["Our DFT code calculated the response to a field by perturbation theory in r²SCAN, and the vibrations at Γ from displacements in r²SCAN+D4, for the relaxed crystal."], "values": {"electronic_permittivity": "2.65 (in r²SCAN)", "static_permittivity": 7.7, "refractive_index": "1.627 (in r²SCAN)", "birefringence": "0 (in r²SCAN)", "lowest_optical_vibration_at_Γ_in_cm⁻¹": 229, "highest_vibration_at_Γ_without_the_longitudinal_shift_in_cm⁻¹": 317, "highest_vibration_at_Γ_with_the_longitudinal_shift_in_cm⁻¹": 391}, "structure": {"cell": {"a": 5.376}, "sites": [["Cd", "4a", 0, 0, 0], ["F", "8c", 0.25, 0.25, 0.25]], "relaxed_in": "r²SCAN+D4", "starting_structure": "a measured one from the Crystallography Open Database"}, "notes_on_the_results": {"notes": ["Electronic permittivity ε∞, with the ions held: 2.65. Well below the gap and above the vibrations, the mean gives a refractive index of 1.627.", "Born charges in e, as means over directions: Cd +2.44, F −1.22.", "Static permittivity, with the ions free and the cell held: 7.73. The ions' part comes from the vibration at 229 cm⁻¹, whose kinetic energy is 75% F and 25% Cd.", "Optical vibrations at Γ, without the longitudinal shift, in cm⁻¹: 229* (×3), 317 (×3). Those marked * are infrared-active. The lowest one's kinetic energy is 75% F and 25% Cd, and the highest one's 100% F. With the field that a long polar wave brings, the highest frequency in any direction is 391 cm⁻¹, and that vibration's kinetic energy is 75% F and 25% Cd."]}, "run_times": {"this_calculation": ["Our DFT code, r²SCAN+D4 finite-difference Γ-point phonons with their ground state (3 atoms, 6×6×6 k-mesh): 18 s on 4 vCPUs (Intel Xeon).", "Our DFT code, r²SCAN DFPT permittivity and Born charges with their ground state (3 atoms, 6×6×6 k-mesh, 6×6×6 k-mesh for the field's response in a reduced basis): 12 s on 4 vCPUs (Intel Xeon).", "Together these used 2.0 vCPU-minutes."]}}